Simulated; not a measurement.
{"formula": "Cs2AgBiBr6", "space_group": "Fm-3m", "property": "relaxed structure and ground state", "method": {"name": "r²SCAN+D4", "program": "dft", "in_general": "The crystal is relaxed with density functional theory in a plane-wave PAW code, using r²SCAN+D4, with spin. That is r²SCAN, a meta-GGA functional, with the D4 correction for dispersion forces. DFT starts from a learned potential's guess (PET-MAD or PET-OMat) where that lies near the starting structure, and from the starting structure too where the guess goes far. A few collinear magnetic orders are tried wherever a moment survives, and the relaxation keeps the starting symmetry unless such an order lowers it. All this is at 0 K, for perfectly ordered crystals, without zero-point energy, spin–orbit coupling or a Hubbard U. D4 adds an attraction between pairs of atoms, whose strength goes by their elements, their numbers of neighbours and their estimated charges, and a term for triples. For many elements the pairs' strength can change abruptly with the number of neighbours, which put steps of up to 40 meV per atom in the energies of their measured crystals as we scaled the cells. Such steps turned up with Be, Na, Mg, K, Ca, Cr, Mn, Fe, Co, Ni, Rb, Sr, Tc, Ru, Pd, In, Sn, Cs, Ba, Eu, Re, Os, Tl and Pb, though seldom with some of them. Smaller ones, of up to about 7 meV per atom, also turned up with some of the other elements, most often Mo and W.", "caveats": ["Spin–orbit coupling, which is left out, may narrow or close this gap. In our tests on 266 insulators with bismuth, pooled over methods from PBE and r²SCAN to hybrids and G₀W₀, it took 0.45 eV off the gap in the median, and up to 1.7."]}, "notes": ["The dispersion term of r²SCAN+D4 can change abruptly with an atom's number of neighbours. As we scaled measured crystals' cells, this put steps of up to 5 meV per atom in the energies of some with Cs. We didn't check this crystal or its elements' references for such a step. One could make its cell and energy wrong."], "values": {"volume_Å3_per_atom": 36.0, "density_g_per_cm3": 4.9, "formation_energy_eV_per_atom": -1.295, "band_gap_eV": 1.65, "least_direct_gap_eV": 2.7, "magnetic_order": "none"}, "structure": {"cell": {"a": 11.293}, "sites": [["Cs", "8c", 0.25, 0.25, 0.25], ["Ag", "4a", 0, 0, 0], ["Bi", "4b", 0.5, 0.5, 0.5], ["Br", "24e", 0.2478, 0, 0]], "relaxed_in": "r²SCAN+D4", "starting_structure": "a calculated one from the Materials Project", "before_relaxation": {"space_group": "Fm-3m", "cell": {"a": 11.488}, "sites": [["Cs", "8c", 0.25, 0.25, 0.25], ["Ag", "4a", 0, 0, 0], ["Bi", "4b", 0.5, 0.5, 0.5], ["Br", "24e", 0.2492, 0, 0]]}}, "notes_on_the_results": {"notes": ["Relaxed Cs₂AgBiBr₆: space group Fm-3m, 10 atoms in the primitive cell, 36.00 Å³ per atom, 4.90 g/cm³", "Neighbours: Cs has 12 Br at 3.99 Å [CsBr₁₂ cuboctahedron]. Ag has 6 Br at 2.80 Å [AgBr₆ octahedron]. Bi has 6 Br at 2.85 Å [BiBr₆ octahedron]. Br has 1 Ag at 2.80 Å, 1 Bi at 2.85 Å (Ag–Br–Bi 180°) and 4 Cs at 3.99 Å.", "Formation energy: −1.295 eV per atom, from bcc Cs (space group Im-3m), fcc Ag (space group Fm-3m), rhombohedral Bi (space group R-3m) and solid Br₂ (space group Cmce).", "Magnetism: no moments survive from a start with parallel spins.", "Band gap (r²SCAN+D4): 1.65 eV, indirect, from X to L. The least direct gap is 2.70 eV, at a point near k = (0.74, 0.48, 0.28). Spin–orbit coupling, which is left out, may narrow or close this gap. In our tests on 266 insulators with bismuth, pooled over methods from PBE and r²SCAN to hybrids and G₀W₀, it took 0.45 eV off the gap in the median, and up to 1.7. Here k is in the reciprocal axes of the conventional cell."]}, "run_times": {"this_calculation": ["r²SCAN+D4 single point (10 atoms, 3×3×3 k-mesh, spin-polarised): 18 s on 4 vCPUs (Intel Xeon).", "r²SCAN+D4 relaxation, 2 runs (10 atoms): 20 s (5×5×5 k-mesh, 2 steps) and 36 s (3×3×3 k-mesh, 5 steps) on 4 vCPUs (Intel Xeon).", "r²SCAN+D4 single point with band energies, 5 runs (10 atoms, 3×3×3 k-mesh): from 8 s (bands at 15 k-points) to 22 s (bands at 11 k-points) on 4 vCPUs (Intel Xeon), summing to 66 s.", "Together these used 9.3 vCPU-minutes."]}}